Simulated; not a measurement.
{"formula": "Zr3Si", "space_group": "P4_2/n", "property": "surface energy and work function", "of": {"face": "(0 0 1)", "termination": "Zr, with Zr at 0.12 Å and ZrSi at 1.13 Å beneath it as cut"}, "method": {"name": "r²SCAN on a slab", "program": "dft", "known_error": "In our r²SCAN tests, work functions were 0.2 eV too low on average and up to 0.7 (37 faces of 16 crystals), and five elements' mean surface energies within 21% of measurement; compounds' are untested."}, "notes": ["The surface stress is rough: in our test on one face of a metal, it went from 0.8 to 1.9 N/m with the mesh and the thickness.", "The cut parts a slightly buckled plane of atoms, and a face that ends in the whole plane can have very different values.", "The cut breaks 36.2 Zr–Zr (3.05 to 3.73 Å) and 13.2 Zr–Si (2.77 to 2.88 Å) bonds per nm², for the two new faces together.", "The slab is bare and stoichiometric. A learned potential (PET-OMat) chose its cut and starting positions, from which r²SCAN relaxed it. A reconstruction may have been missed, and no other thickness was tried."], "values": {"surface_energy_J_per_m2": 1.98, "work_function_eV": 3.25, "tensile_surface_stress_averaged_over_directions_N_per_m": 1.7, "outer_atoms_move_out_from_slab_middle_A": {"Zr": -0.1}}, "structure": {"origin_choice": 2, "cell": {"a": 11.025, "c": 5.444}, "sites": [["Zr", "8g", 0.0338, 0.5707, 0.2403], ["Zr", "8g", 0.1121, 0.2223, 0.0275], ["Zr", "8g", 0.1417, 0.6678, 0.7178], ["Si", "8g", 0.0448, 0.2077, 0.5374]], "relaxed_in": "r²SCAN", "starting_structure": "a calculated one from the Materials Project", "slab": {"atoms": 64, "thickness_A": 10.9, "surface_cell": {"a": 11.03, "b": 11.03, "gamma": 90.0}}}, "ground_state": {"method": "r²SCAN", "program": "dft", "energy_above_hull_meV_per_atom": 24, "magnetic_order": "none"}, "notes_on_the_results": {"notes": ["Another cut of this face gives 1.84 J/m²."]}, "run_times": {"this_property": ["The learned potential PET-OMat, first guess at the structure, which DFT may not use (32 atoms): 7 s on 4 vCPUs (Intel Xeon).", "The learned potential PET-OMat, screening and relaxations of candidate slabs, 4 runs: from 35 s (at most 112 atoms, 1 face) to 3.3 min (at most 112 atoms, 12 faces) on 16 vCPUs (Intel Xeon), summing to 6.7 min.", "r²SCAN relaxation in a fixed cell, 4 runs (cell with vacuum): from 77 s (32 atoms, 28 k-points, 6 steps) to 1.7 min (64 atoms, 16 k-points, 6 steps) on 16 vCPUs (AMD EPYC), summing to 5.7 min.", "r²SCAN single point, 3 runs (64 atoms, cell with vacuum): from 65 s (25 k-points) to 3.3 min (40 k-points) on 16 vCPUs, summing to 5.8 min.", "r²SCAN single point, 3 runs (32 atoms): from 2.1 min (300 k-points) to 7.0 min (360 k-points) on 4 vCPUs (Intel Xeon), summing to 14 min.", "r²SCAN single point (32 atoms, 50 k-points, cell with vacuum): 4 s on one H100 GPU.", "Together these used 5.8 vCPU-hours and 4 s of an H100.", "These runs were for 4 cuts of its faces together."]}}